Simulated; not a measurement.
{"defect": "a dangling bond on Si, backed by three N", "passivant": "OH", "place": "1.0 Å into the amorphous Si₃N₄ from interface 2, the N face, (000-1), of GaN under Si₃N₄", "stack": "Si₃N₄ on the polar faces of GaN", "series": ["one dangling bond's passivants (at H168, a dangling bond on Si, backed by three N) in a stack of Si₃N₄ on the polar faces of GaN, by the passivant", "OH on the dangling bonds in a stack of Si₃N₄ on the polar faces of GaN", "OH, at the dangling bond that H168 leaves in a stack of Si₃N₄ on the polar faces of Al₀.₂₅Ga₀.₇₅N, and in stacks of the same bonding, by the channel's share of Al"], "model": "The clean cell has 292 atoms and is 11.5 × 11.5 Å in the plane. It repeats 12 Å of GaN and 11 Å of amorphous Si₃N₄, with no vacuum. In the plane the GaN has r²SCAN's lattice constant (a = 3.184 Å). The film is one small network of about 3.0 g/cm³, which stands in for the glass. 10% of its atoms are H, which its band edges and permittivity leave out. Interface 1 has 13 Ga–N bonds to the film. Interface 2 has seven N–Si bonds to the film, with three threefold N atoms left unbonded to it. Both faces' bonding was chosen by counting electrons, to fill every bond and to offset the crystal's polarisation. In r²SCAN the highest filled level, which lies mostly on N in the film, is 0.4 eV over the channel's valence edge. The cell has one twofold N atom, five fourfold N atoms and one fivefold Si atom. The cell is one of 48 networks that were annealed by switching bonds under a model of springs, with 21 H atoms on chosen sorts of site. The learned potential PET-MAD relaxed the lowest, and r²SCAN chose among eight for a low energy, a clean gap, a small field in the channel and a usual density. The cell was aged until 47 anneals and pushes with PET-MAD proposed nothing that r²SCAN put 0.01 eV lower. r²SCAN then relaxed its atoms and its period. A real interface has many local structures, and this is only one.", "method": "Plane-wave PAW DFT in our DFT code, with waves that fade out about a cutoff of 510 eV and end at 561, the one k-point (¼, ¼, ¼) and 0.01 eV of Gaussian smearing. The meta-GGA r²SCAN and the screened hybrid HSE06 each relaxed all the atoms, at a fixed lattice. The learned potential PET-MAD, which knows no charge, relaxed 12 starts of the bare defect and 50 with the passivant, and proposed their forms. Rough neutral single points, and then the relaxed states' orbitals, suggested which charges could be stable with the Fermi level between about 0.0 and 4.8 eV on HSE06's scale below. No charge past ±4 was tried, nor past ±2 in a cell that differs from the clean one only by an O atom or an added H. r²SCAN relaxed the likeliest forms, and any that were built by rule, with the charge +1, 0 or −1 when bare and +2, +1 or 0 with the passivant. In each charge that the passivated one held, it also relaxed any new form among the lowest two that another learned potential found from those forms and 32 or more distortions. For the passivated defect that search had two rounds, whose starts and forms are counted together, repeats included. The second had more and other distortions, and handed up to twice as many forms to r²SCAN. HSE06 relaxed the lowest of them, and further starts. Each charge's lowest state was then solved again with a free spin and a search for lower electronic states. A charge counts only if it stays at the defect, and its periodic images are removed by this study's own solution of Komsa and Pasquarello's model for layered dielectrics. The single points are only of the charges that HSE06 holds. So small a cell can't show a shallow level. A layer's band edges are calculated apart, in the same functional on a k-mesh, and lined up by the potential at its inner atoms. They are the bulk material's, and lack a thin layer's confinement, though a monolayer's are those of the lone sheet. A crystal's have r²SCAN's shift from spin–orbit coupling, which nothing else has, and a glass's lie in the tails of its bands. No energy has vibrations or temperature.", "known_errors": "Against 10 measured activation energies of H₂'s reaction with dangling bonds and of the H's loss, with zero-point terms, HSE06 was 0.35 eV off on average (16% of their size). That missed our marks, but beat predicting no change between like cases. The others' mean misses were: HISS 0.36 eV (17%), r²SCAN 0.39 eV (18%). At the Si and Ge of a channel, its barriers counted from H₂ in the gas were on average 0.33 eV too low (21%), and its energies to free an H atom 0.48 eV too high (18%). Some of the measured barriers count from H₂ dissolved in the oxide, which could move that first error by 0.1 eV (6%) either way. Those are all in Si, SiGe, SiC or SiO₂, and no other material's, passivant's or step's energy was checked. r²SCAN's anharmonic X–H stretches were on average 2.6% from 12 measured ones, some of them on free surfaces. That failed our check, as it did no better between like cases than predicting no change. Against 10 measured levels of dangling bonds at Si and SiC under SiO₂, HSE06 was 0.58 eV off on average (28% of the gap). That failed our check, as it did no better between like cases than predicting no change. On Si its +1/0 levels were on average 0.31 eV too low (28%), and its 0/−1 levels 0.13 eV too high (12%). On SiC those of a C adatom over a second-layer C, which may not be the measured centre, were 2.01 eV too high (62%). On the hollow site, which was tried afterwards, its +1/0 level was 0.43 eV too low (13%), and its 0/−1 level 0.92 eV too high (28%). Against 46 measured levels of main-group defects in bulk crystals, placed in the middle of such stacks' channels, HSE06 gave a value for 43, and was 0.13 eV off on average (7% of the gap). That missed our marks, but beat predicting no change between like cases. Against 24 measured levels of transition metals placed likewise, HSE06 was 0.18 eV off on average (13% of the gap). That passed our check. Against 9 measured levels in insulators, which are less surely assigned, HSE06 gave a value for 7, and was 0.54 eV off on average (8% of the insulator's calculated gap), mostly too low. That missed our marks, but beat predicting no change between like cases. Against 36 measured valence offsets at insulators, HSE06 was 0.73 eV off on average (36% of their size), mostly too low. That missed our marks, but beat predicting no change between like cases. HSE06's isotropic hyperfine couplings were a median of 22% from 9 measured ones. That missed our marks, but beat predicting no change between like cases. This stack's HSE06 barrier for holes from amorphous Si₃N₄ into GaN, at its (0001) face, is 0.10 eV (23%) over the median of 4 laboratories' measurements, which span 1.6 eV. This stack's HSE06 barrier for holes from GaN into amorphous Si₃N₄, at its (000-1) face, is 0.51 eV (11% of the latter layer's calculated gap) under the median of 2 laboratories' measurements. At the nitride's K centre (a dangling bond on Si with three N behind it), HSE06 had the neutral's spin on that Si, as measured, at 6 of 6 sites, and the measured negative U at 2 of 6 sites (with no value at 1). The mean of its two levels was 1.22 eV too low (27% of the gap). This is no independent check. A 4×4 k-mesh moved r²SCAN's formation energies of seven defects by up to 0.03 eV (about 1%) in a stack on Si that is 12 Å wide, and a Si vacancy's by 0.18 eV (about 5%) in one of 11 Å. The search for forms had one round unless the method says two, and it can miss a lower one, above all in a glass. After one round, a harder search put some charge over 0.1 eV lower in r²SCAN in 18 of 70 random defects, by 0.55 eV on average (19% of those formation energies) and up to 1.3. After two, a third round did so in 8 of 50 others, by 0.47 eV on average (23% of those formation energies) and up to 1.0. A state with fewer than two unpaired electrons had our DFT code's light search for lower electronic states, and its standard one lowered none of 180 such states. In 139 defects, VASP's r²SCAN levels on the same structures differed by 0.02 eV on average (0.8% of the first layer's HSE06 gap). In 73 cases drawn at random, a wider search from another seed found a passivated form over 0.1 eV lower in r²SCAN for 21, by up to 3.44 eV (74% of its binding energy). In 69 cases, VASP's r²SCAN binding energy on the same structures differed by 0.03 eV on average (0.5%).", "notes": ["The stack was built round an H atom at this site, so a larger passivant may have less room than one that was there as the insulator grew.", "In each charge the search preferred forms in which the passivant stays as a cap on that atom. One with other bonds can be lower.", "In HSE06 the valence band of amorphous Si₃N₄ reaches into the gap of GaN, to 0.31 eV, so a level or a Fermi level under that lies in that band.", "Bare: The defect may have further levels in its own layer's wider gap, since a charge whose orbital lies in the bands of GaN can't be kept on it here.", "Bare: At a level outside the gap of GaN, one of the two charges would in time give its carrier to those bands. It stays at the defect here, since this thin cell's gap is wider or its own atoms hold it.", "With the passivant: Other charges were tried only in r²SCAN, which gave none that HSE06 took up. This cell can't show a shallow level.", "With the passivant: The defect may have further levels in its own layer's wider gap, since a charge whose orbital lies in the bands of GaN can't be kept on it here."], "conventions": "Edges, levels and orbitals count from each functional's own valence edge of GaN, where that layer comes nearest to the bare defect. A built-in field makes that edge vary with depth, which moves any energy that changes the charge. A binding energy is what it takes to remove the passivant, and a reaction energy is negative where passivation gives energy off. An energy at an edge or at mid-gap has the Fermi level there in GaN, and each defect in its lowest held charge. Atoms keep their numbers in the clean stack, added ones follow those, and z runs across the layers. Each near atom is at its periodic image nearest the defect, so a bond may cross the cell's edge. An IAO charge is an atom's charge in our DFT code's intrinsic atomic orbitals.", "band_edges_eV": {"HSE06": {"GaN": {"valence": 0.0, "conduction": 3.21}, "amorphous Si₃N₄": {"valence": 0.31, "conduction": 4.76}}, "HISS": {"GaN": {"valence": 0.0, "conduction": 4.06}, "amorphous Si₃N₄": {"valence": 0.24, "conduction": 5.52}}, "TASK": {"GaN": {"valence": 0.0, "conduction": 3.11}, "amorphous Si₃N₄": {"valence": 0.4, "conduction": 4.91}}, "r²SCAN": {"GaN": {"valence": 0.0, "conduction": 2.36}, "amorphous Si₃N₄": {"valence": 0.4, "conduction": 3.95}}, "G₀W₀ from HSE06, in the bulk crystal, on HSE06's scale, with no like correction to the defect's levels": {"known_error": "G₀W₀'s edges aren't shown to be better than the hybrids'. It has no vertex terms or vibrations, its gap of Si is 1.41 eV, or 26% over the 1.12 measured at room temperature, and a start from r²SCAN made seven crystals' gaps 6 to 15% narrower.", "GaN": {"valence": -0.8, "conduction": 3.11}}}, "binding_energy_eV": {"against a free OH radical": {"with both in charge 0": {"HSE06": 5.55, "HISS": 5.73, "r²SCAN": 5.66}, "at the valence edge": {"HSE06": 2.49, "HISS": 2.37, "r²SCAN": 3.29}, "at mid-gap": {"HSE06": 4.09, "HISS": 4.39, "r²SCAN": 4.47}, "at the conduction edge": {"HSE06": 5.55, "HISS": 5.46, "r²SCAN": 5.65}}}, "reaction_energy_at_mid-gap_eV": {"exchanging atoms with O₂ molecules and H₂ molecules": {"HSE06": -3.7, "HISS": -4.17, "r²SCAN": -4.02}, "from H₂O, giving off 1/2 H₂": {"HSE06": -1.09, "HISS": -1.41, "r²SCAN": -1.54}}, "effect on the gap of GaN": {"bare, it has a deep level in the gap; with the passivant, it is neutral across the gap": ["HSE06", "HISS"], "bare, it has the charge +1 across the gap, as a fixed charge or an ionised donor; with the passivant, it is neutral across the gap": ["r²SCAN"]}, "lowest_held_charges_as_the_Fermi_level_rises_through_that_gap": {"bare": {"HSE06": ["+1", "0"], "HISS": ["+1", "0", "−1"], "TASK": ["+1", "0", "−1"], "r²SCAN": ["+1"]}, "passivated": {"HSE06": ["0"], "HISS": ["0"], "r²SCAN": ["0"]}}, "charge_transition_levels_eV": {"bare": {"+1/0": {"HSE06": 3.06, "HISS": 3.36, "TASK": 2.65, "r²SCAN": 2.37}, "0/−1": {"HSE06": 3.23, "HISS": 3.79, "TASK": 3.09, "r²SCAN": 2.71}}, "passivated": "No deep level was found."}, "agreement_of_the_functionals": {"spread_of_the_binding_energy_at_mid-gap": "0.38 eV, or 9% of HSE06's binding energy", "all_give_the_reaction_with_the_elements_one_sign": true, "all_give_one_effect_on_the_gap": false}, "bare_at_mid-gap_in_HSE06": [{"charge": "+1", "net_spin_moment_mu_B": 0, "atoms": [{"atom": "Si167", "bonds_angstrom": {"N259": 1.722, "N248": 1.754, "N8": 1.776, "N7": 1.936}, "bond_angles_degrees": [93.6, 105.9, 110.9, 113.9, 115.3, 115.9], "iao_charge": 1.46, "iao_charge_in_the_clean_stack": 1.28}], "new_bonds_angstrom": {"N7–Si167": 1.94}, "largest_move_of_a_host_atom_angstrom": {"within 5 Å": 1.27, "beyond": 0.14}, "included_correction_for_periodic_images_eV": 0.1}], "passivated_in_HSE06": [{"charge": "0", "net_spin_moment_mu_B": 0, "atoms": [{"atom": "O293", "bonds_angstrom": {"H294": 0.964, "Si167": 1.635}, "bond_angles_degrees": [121.8], "iao_charge": -0.82}, {"atom": "H294", "bonds_angstrom": {"O293": 0.964}, "iao_charge": 0.38}, {"atom": "Si167", "bonds_angstrom": {"O293": 1.635, "N8": 1.745, "N259": 1.752, "N248": 1.8}, "bond_angles_degrees": [98.2, 107.3, 109.4, 110.3, 115.5, 115.8], "iao_charge": 1.56, "iao_charge_in_the_clean_stack": 1.28}], "new_bonds_angstrom": {"Si167–O293": 1.63, "O293–H294": 0.96}, "largest_move_of_a_host_atom_angstrom": {"within 5 Å": 0.09, "beyond": 0.02}, "included_correction_for_periodic_images_eV": 0.0, "near_atoms_angstrom": {"O293": [-0.11, 0.4, 0.21], "H294": [-0.04, 0.79, -0.67], "Si167": [0.14, -1.19, 0.47], "N248": [1.7, -1.62, -0.32], "H163": [-0.65, 1.93, 1.38], "N8": [0.17, -1.16, 2.21], "N259": [-1.13, -2.26, -0.08], "N273": [-0.24, -1.0, -2.33], "H174": [2.27, 1.37, 1.36], "N252": [1.83, 0.96, -2.24], "Si227": [-1.41, 0.35, -2.71], "N271": [-0.76, 1.99, -2.23], "Ga23": [-1.21, 0.14, 2.86], "Si189": [1.45, -1.88, -2.06], "Si195": [-0.77, -2.54, -1.74], "N11": [-0.71, 1.96, 2.39], "Ga26": [1.88, -0.57, 2.9], "Si230": [3.03, 1.47, -1.02], "Si219": [3.31, -1.51, 0.34], "Si212": [0.84, 2.22, -2.8], "Ga20": [-0.27, -2.96, 2.85]}}], "hydrogen's_vibrations_in_r²SCAN": {"charge": "0", "stretches_with_only_that_bond's_atoms_moving_per_cm": [{"bond": "O293–H294", "length_angstrom": 0.967, "with_H": {"harmonic": 3653, "anharmonic_fundamental": 3425}, "with_D": {"harmonic": 2660, "anharmonic_fundamental": 2539}}]}, "higher_forms_with_the_passivant": {"charge 0": {"r²SCAN": [{"eV_higher": 0.26, "net_spin_moment_mu_B": 0, "new_bonds_angstrom": {"Si167–O293": 1.65, "O293–H294": 0.97}}]}}, "charges_tried_and_not_held_with_the_passivant": {"r²SCAN": {"+2": "a hole lay in the stack's own filled states, wholly or in part", "+1": "the charge or a change of bonds went elsewhere in the stack"}}, "run_times": ["r²SCAN relaxation in our DFT code, 13 runs (291 to 293 atoms): 60 to 546 s each on 16 vCPUs (AMD EPYC).", "search of the defect's forms with the learned potential PET-MAD, 3 runs (291 to 293 atoms): 236 to 506 s each on 16 vCPUs (Intel Xeon).", "r²SCAN single point with a search for lower states in our DFT code, 5 runs (291 to 293 atoms): 124 to 329 s each on 16 vCPUs (AMD EPYC, Intel Xeon).", "r²SCAN rough single points on the proposed forms in our DFT code, 3 runs (291 to 293 atoms): 37 to 132 s each on 16 vCPUs (AMD EPYC).", "HSE06 relaxation in our DFT code, 2 runs (292 to 293 atoms): 421 to 520 s each on 16 vCPUs (AMD EPYC).", "HSE06 single point with a search for lower states in our DFT code, 2 runs (292 to 293 atoms): 599 to 757 s each on 32 vCPUs (AMD EPYC).", "HSE06 relaxation in our DFT code, 3 runs (291 atoms): 21 to 39 s each on one H200.", "HSE06 single point with a search for lower states in our DFT code, 3 runs (291 atoms): 36 to 51 s each on one H200.", "HISS single point with a search for lower states in our DFT code, 3 runs (291 atoms): 60 to 78 s each on one H200.", "HISS single point with a search for lower states in our DFT code, 2 runs (292 to 293 atoms): 620 to 832 s each on 32 vCPUs (AMD EPYC).", "TASK single point with a search for lower states in our DFT code, 4 runs (291 to 292 atoms): 135 to 543 s each on 16 vCPUs (AMD EPYC, Intel Xeon).", "relaxations with a learned potential, and not DFT, 2 runs (293 atoms): 8 to 15 s each on one shared H100.", "r²SCAN displacements of hydrogen in our DFT code (293 atoms): 524 s on 16 vCPUs (Intel Xeon)."]}